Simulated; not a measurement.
{"formula": "Ti8In4CN3", "space_group": "P-3m1", "property": "electric field gradients and quadrupole couplings", "method": {"name": "r²SCAN", "program": "dft", "known_error": "In our tests on 74 crystals, 83 quadrupole couplings of various elements lay typically 10% from the measured ones, and within 25% four times in five, though small ones can be far off."}, "notes": ["The gradients are for atoms at rest. Vzz is the tensor's principal value of largest size. A coupling is the size of eQVzz/h, for the isotope's tabulated quadrupole moment Q (Stone, IAEA, INDC(NDS)-0833, 2021). A site's number counts its element's sites in the structure's order.", "Spin–orbit coupling is left out, which can move the gradients at and beside In. In our tests it moved some heavy elements' by next to nothing, and Bi's in Bi₂Se₃ by over half."], "structure": {"cell": {"a": 3.096, "c": 27.961}, "sites": [["Ti", "2d", "1/3", "2/3", 0.04], ["Ti", "2d", "1/3", "2/3", 0.2121], ["Ti", "2d", "1/3", "2/3", 0.5394], ["Ti", "2d", "1/3", "2/3", 0.7098], ["In", "2d", "1/3", "2/3", 0.3754], ["In", "2d", "1/3", "2/3", 0.8735], ["C", "1a", 0, 0, 0], ["N", "1b", 0, 0, 0.5], ["N", "2c", 0, 0, 0.2509]], "relaxed_in": "r²SCAN", "starting_structure": "a calculated one, made by putting other elements into a structure from the Materials Project or the Crystallography Open Database and relaxing it with the learned potential PET-OMat"}, "values": {"sites": {"Ti1": {"Vzz_1e21_V_per_m2": 3.22, "asymmetry": 0.0, "isotope": "49Ti", "quadrupole_coupling_size_MHz": 19.2, "highest_NQR_line_MHz": 4.12}, "Ti2": {"Vzz_1e21_V_per_m2": 1.73, "asymmetry": 0.0, "isotope": "49Ti", "quadrupole_coupling_size_MHz": 10.3, "highest_NQR_line_MHz": 2.21}, "Ti3": {"Vzz_1e21_V_per_m2": 1.58, "asymmetry": 0.0, "isotope": "49Ti", "quadrupole_coupling_size_MHz": 9.41, "highest_NQR_line_MHz": 2.02}, "Ti4": {"Vzz_1e21_V_per_m2": 1.79, "asymmetry": 0.0, "isotope": "49Ti", "quadrupole_coupling_size_MHz": 10.7, "highest_NQR_line_MHz": 2.3}, "In1": {"Vzz_1e21_V_per_m2": -22.6, "asymmetry": 0.0, "Vzz_axis": "along c", "isotope": "115In", "quadrupole_coupling_size_MHz": 421, "highest_NQR_line_MHz": 70.2}, "In2": {"Vzz_1e21_V_per_m2": -22.9, "asymmetry": 0.0, "Vzz_axis": "along c", "isotope": "115In", "quadrupole_coupling_size_MHz": 428, "highest_NQR_line_MHz": 71.3}, "C": {"Vzz_1e21_V_per_m2": 0.23, "asymmetry": 0.0}, "N1": {"Vzz_1e21_V_per_m2": -0.14, "asymmetry": 0.0, "isotope": "14N", "quadrupole_coupling_size_MHz": 0.071, "highest_NQR_line_MHz": 0.053}, "N2": {"Vzz_1e21_V_per_m2": -0.21, "asymmetry": 0.0, "isotope": "14N", "quadrupole_coupling_size_MHz": 0.103, "highest_NQR_line_MHz": 0.077}}}, "ground_state": {"method": "r²SCAN", "program": "dft", "energy_above_hull_meV_per_atom": 0, "magnetic_order": "none"}, "notes_on_the_results": {"notes": ["By Löwdin's projections, In1's p orbital along the axis of Vzz holds 1.09 electrons, and the two across it 0.67 each on average; In2's p orbital along the axis of Vzz holds 1.09 electrons, and the two across it 0.67 each on average. These counts move charge from anions to cations, so they compare only between sites with like neighbours, and to about 0.03 electron. In our tests such counts followed large changes of a gradient, but not always those of about 10%.", "At Ti1, Ti2, Ti3, Ti4, C, N1 and N2, a coarser mesh of k-points may change the gradient by up to a quarter, or by 0.04 × 10²¹ V/m² where it is small."]}, "run_times": {"this_property": ["r²SCAN single point with electric field gradients, 2 runs (16 atoms): 12 s (512 k-points) and 28 s (882 k-points) on 16 vCPUs (Intel Xeon).", "r²SCAN single point (16 atoms, 512 k-points): 16 s on 16 vCPUs (AMD EPYC).", "Together these used 15 vCPU-minutes."]}}